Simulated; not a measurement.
{"material": "amorphous Ta₀.₈Y₀.₂O₂.₃ on 4H-SiC", "family": "amorphous insulators on GaN and silicon carbide", "design": {"channel": "4H-SiC", "host": "Ta", "guest": "Y", "share": 0.2, "nitrogen": 0}, "what": "one cell of amorphous Ta₀.₈Y₀.₂O₂.₃", "formula": "Ta24Y6O69", "method": "Quenched from the melt with the learned potential PET-MAD, which also gave the vibrations, and relaxed with its cell in r²SCAN (our DFT code). The gap with vibrations is from one snapshot, so its difference from the gap at rest is noisy. A gap is at Γ. It passes over one filled level for every 20 anions, and up to as many empty ones that are spread over fewer than ten atoms. The optical permittivity is from r²SCAN in VASP.", "check_against_measurements": {"summary": "Barriers for holes were compared with 18 photoemission values from three groups, mostly of simple oxides on GaN. A change of insulator within one group's values was 0.63 eV off, against 1.03 eV for predicting no change, but among the metal oxides alone it was hardly better than predicting no change. Barriers for electrons failed the same check (1.6 eV off, no better than no change), and oxynitrides, the interface's own dipole and the other properties are unchecked.", "properties": {"barrier for holes": {"bar": "missed, with an error in a change of 0.63 eV, where 0.5 was allowed and predicting no change gives 1.03", "least_change_taken_as_resolved": "0.65 eV"}}, "failed": {"barrier for electrons": "an error in a change of 1.63 eV, against a bar of 0.50 and 1.60 for predicting no change"}}, "known_limit": "Against 12 measured cases on GaN and SiC, ten of this method's conduction edges were within about 0.8 eV, as often high as low. MgO's was about 3 eV too low, and that of an oxide of Al and Ti 1.5 eV too high. So a change in the barrier for electrons between insulators was no better than predicting none.", "caveats": ["By our own rule, a cell is partly crystallised if its cations' strongest Bragg peak is over half a perfect crystal's. Glassy ones have 0.15 to 0.4 of it, and some lie between.", "The hybrid's gaps of these glasses can miss those of real films by about 2 eV either way. Silica's is 9.9 eV against a measured 8.9 (Afanas'ev and Stesmans, 2000), and MgO's barriers on GaN are 2.3 eV for holes and 0.1 for electrons, against a measured 1.2 and 2.8 (Supardan and colleagues, 2019)."], "quench_ps": 13.8, "partly_crystallised": false, "density_g_cm3": 6.977, "optical_permittivity_zz": 4.049, "gap_ev": {"r2scan": 3.865, "hse06": 4.928, "dielectric_dependent_pbe0": 5.667, "dielectric_dependent_pbe0_with_vibrations": 5.478}, "cations": {"Ta": {"anions_around": 5.5, "median_bond_angstrom": 1.955}, "Y": {"anions_around": 6.833, "median_bond_angstrom": 2.328}}, "largest_force_left_ev_angstrom": 0.531, "structure_from_learned_potential": {"lattice_angstrom": [[11.459, 0.0, 0.0], [0.0, 11.459, 0.0], [0.0, 0.0, 11.459]], "sites_fractional": [["Ta", 0.404, 0.8583, 0.3826], ["Ta", 0.4949, 0.5516, 0.4043], ["Ta", 0.0298, 0.0169, 0.1756], ["Y", 0.6241, 0.9285, 0.5844], ["Y", 0.5268, 0.0621, 0.0227], ["O", 0.3772, 0.9305, 0.9722], ["O", 0.9875, 0.7002, 0.6262], ["Ta", 0.2933, 0.202, 0.2189], ["O", 0.9453, 0.1367, 0.5608], ["O", 0.4121, 0.835, 0.5762], ["O", 0.9073, 0.293, 0.0263], ["O", 0.1112, 0.7184, 0.0914], ["O", 0.8923, 0.0709, 0.094], ["Ta", 0.2141, 0.4522, 0.286], ["O", 0.2116, 0.9106, 0.7858], ["O", 0.6073, 0.0429, 0.1901], ["O", 0.4838, 0.0644, 0.6817], ["O", 0.2673, 0.6001, 0.2329], ["O", 0.5766, 0.8622, 0.0325], ["O", 0.4386, 0.3044, 0.5555], ["O", 0.8708, 0.6203, 0.3827], ["O", 0.9059, 0.4897, 0.5711], ["Ta", 0.7098, 0.6562, 0.7967], ["O", 0.0316, 0.0433, 0.3612], ["Ta", 0.9235, 0.397, 0.1485], ["O", 0.2808, 0.1261, 0.8514], ["Y", 0.306, 0.0012, 0.6315], ["Ta", 0.2368, 0.9922, 0.9239], ["O", 0.4849, 0.7143, 0.3859], ["O", 0.3788, 0.559, 0.7932], ["O", 0.8293, 0.1825, 0.8227], ["O", 0.7675, 0.8534, 0.4749], ["O", 0.2166, 0.7071, 0.6587], ["O", 0.044, 0.1576, 0.7917], ["O", 0.8574, 0.6579, 0.8579], ["Y", 0.6011, 0.3953, 0.1426], ["Ta", 0.9936, 0.6028, 0.4899], ["O", 0.7537, 0.0307, 0.6714], ["O", 0.4501, 0.5937, 0.5765], ["O", 0.3755, 0.8644, 0.2206], ["Ta", 0.8946, 0.1771, 0.3988], ["O", 0.1241, 0.5169, 0.4404], ["O", 0.6389, 0.4863, 0.4672], ["O", 0.7672, 0.0964, 0.3521], ["Ta", 0.474, 0.7644, 0.9608], ["Ta", 0.5824, 0.1247, 0.3348], ["Ta", 0.8374, 0.7876, 0.3497], ["O", 0.9063, 0.9053, 0.2465], ["Ta", 0.0764, 0.8053, 0.7139], ["O", 0.3501, 0.7124, 0.0521], ["O", 0.534, 0.9544, 0.4038], ["Ta", 0.1731, 0.2498, 0.7708], ["O", 0.0762, 0.7316, 0.8593], ["O", 0.4801, 0.2994, 0.7882], ["O", 0.0688, 0.4536, 0.218], ["O", 0.2831, 0.9783, 0.4358], ["O", 0.3633, 0.1454, 0.0847], ["Y", 0.7509, 0.911, 0.1188], ["Ta", 0.7502, 0.423, 0.5656], ["O", 0.4759, 0.4371, 0.0025], ["O", 0.7781, 0.4409, 0.1882], ["O", 0.1256, 0.9112, 0.5767], ["O", 0.7191, 0.7704, 0.2468], ["O", 0.7119, 0.0263, 0.9623], ["O", 0.9469, 0.5351, 0.0473], ["Ta", 0.9776, 0.6848, 0.9885], ["O", 0.7078, 0.5279, 0.6984], ["Ta", 0.1272, 0.9035, 0.4097], ["O", 0.018, 0.7738, 0.4153], ["O", 0.9657, 0.9288, 0.7433], ["O", 0.1441, 0.381, 0.683], ["O", 0.1415, 0.1399, 0.1867], ["O", 0.94, 0.2625, 0.2664], ["O", 0.5932, 0.6509, 0.9176], ["O", 0.8181, 0.3083, 0.4626], ["O", 0.241, 0.7731, 0.3695], ["O", 0.6555, 0.2396, 0.0214], ["O", 0.2055, 0.2948, 0.3606], ["Ta", 0.5386, 0.2181, 0.6403], ["Ta", 0.2446, 0.7525, 0.1843], ["Ta", 0.3976, 0.4146, 0.869], ["O", 0.2498, 0.3474, 0.8923], ["O", 0.3495, 0.4724, 0.4053], ["O", 0.1067, 0.9834, 0.0232], ["O", 0.2428, 0.184, 0.6344], ["O", 0.6032, 0.1397, 0.5041], ["O", 0.8826, 0.7987, 0.0381], ["O", 0.5979, 0.2742, 0.2854], ["Ta", 0.9005, 0.0788, 0.7071], ["Ta", 0.3756, 0.6937, 0.676], ["O", 0.4096, 0.1448, 0.3195], ["Ta", 0.7954, 0.1678, 0.9798], ["O", 0.3067, 0.3622, 0.1771], ["Y", 0.2561, 0.3533, 0.5325], ["O", 0.6732, 0.7817, 0.7081], ["O", 0.6841, 0.3035, 0.6553], ["O", 0.1402, 0.896, 0.2283], ["O", 0.4356, 0.7894, 0.8025], ["O", 0.5287, 0.5279, 0.2518]]}, "structure_after_r2scan": {"lattice_angstrom": [[11.27, 0.464, -0.057], [0.464, 10.69, 0.189], [-0.057, 0.189, 11.838]], "sites_fractional": [["Ta", 0.3989, 0.8819, 0.3784], ["Ta", 0.4952, 0.557, 0.372], ["Ta", 0.0106, 0.0117, 0.212], ["Y", 0.6124, 0.9023, 0.6127], ["Y", 0.5381, 0.0932, 0.0078], ["O", 0.4122, 0.9637, 0.9015], ["O", 0.028, 0.6936, 0.652], ["Ta", 0.2722, 0.2025, 0.2105], ["O", 0.9279, 0.1158, 0.5492], ["O", 0.424, 0.8309, 0.5764], ["O", 0.9345, 0.2497, 0.023], ["O", 0.0997, 0.7004, 0.0791], ["O", 0.9037, 0.0193, 0.0876], ["Ta", 0.2013, 0.4656, 0.2843], ["O", 0.2087, 0.9401, 0.795], ["O", 0.6187, 0.0476, 0.1945], ["O", 0.4801, 0.0593, 0.6593], ["O", 0.256, 0.6237, 0.2317], ["O", 0.561, 0.864, 0.049], ["O", 0.4366, 0.3395, 0.6603], ["O", 0.8669, 0.5969, 0.4599], ["O", 0.9116, 0.4695, 0.6291], ["Ta", 0.7097, 0.663, 0.8019], ["O", 0.0253, 0.0413, 0.3745], ["Ta", 0.9375, 0.3687, 0.1361], ["O", 0.1658, 0.1667, 0.8741], ["Y", 0.3009, 0.0012, 0.628], ["Ta", 0.2545, 0.0313, 0.9432], ["O", 0.4957, 0.7274, 0.3911], ["O", 0.4528, 0.5432, 0.7811], ["O", 0.81, 0.1827, 0.8307], ["O", 0.7593, 0.8486, 0.4998], ["O", 0.2503, 0.7158, 0.7116], ["O", 0.9916, 0.2326, 0.7205], ["O", 0.8577, 0.605, 0.8583], ["Y", 0.6007, 0.4222, 0.1154], ["Ta", 0.0197, 0.5689, 0.5498], ["O", 0.7117, 0.0779, 0.6533], ["O", 0.4023, 0.5667, 0.5479], ["O", 0.3533, 0.8633, 0.2262], ["Ta", 0.8807, 0.1799, 0.4026], ["O", 0.1401, 0.5126, 0.4374], ["O", 0.6369, 0.4938, 0.4437], ["O", 0.738, 0.1151, 0.3867], ["Ta", 0.4854, 0.7833, 0.9419], ["Ta", 0.5719, 0.1358, 0.3248], ["Ta", 0.8367, 0.7688, 0.3872], ["O", 0.8859, 0.9017, 0.2776], ["Ta", 0.0955, 0.8267, 0.7404], ["O", 0.35, 0.7317, 0.0162], ["O", 0.5312, 0.9719, 0.4199], ["Ta", 0.1408, 0.2882, 0.742], ["O", 0.0489, 0.7487, 0.8714], ["O", 0.5274, 0.221, 0.828], ["O", 0.0421, 0.4455, 0.2414], ["O", 0.2693, 0.9968, 0.4392], ["O", 0.3358, 0.1286, 0.0543], ["Y", 0.7428, 0.8797, 0.1384], ["Ta", 0.76, 0.457, 0.5574], ["O", 0.4668, 0.3929, 0.9863], ["O", 0.7912, 0.445, 0.1448], ["O", 0.1239, 0.9093, 0.5874], ["O", 0.7271, 0.7387, 0.2806], ["O", 0.7156, 0.0059, 0.9717], ["O", 0.0029, 0.4791, 0.0229], ["Ta", 0.9702, 0.6499, 0.9832], ["O", 0.6865, 0.5867, 0.6608], ["Ta", 0.1298, 0.8777, 0.4308], ["O", 0.0185, 0.751, 0.4367], ["O", 0.9571, 0.9548, 0.7465], ["O", 0.1363, 0.4398, 0.6427], ["O", 0.134, 0.1242, 0.18], ["O", 0.9234, 0.2116, 0.2446], ["O", 0.6131, 0.6481, 0.9389], ["O", 0.845, 0.3416, 0.4463], ["O", 0.263, 0.7681, 0.4219], ["O", 0.6752, 0.2404, 0.0344], ["O", 0.2207, 0.2842, 0.3496], ["Ta", 0.5616, 0.2088, 0.6419], ["Ta", 0.2346, 0.7701, 0.1371], ["Ta", 0.4275, 0.378, 0.8368], ["O", 0.2642, 0.3677, 0.8327], ["O", 0.3654, 0.45, 0.3657], ["O", 0.1751, 0.9317, 0.0412], ["O", 0.2331, 0.2034, 0.6372], ["O", 0.5326, 0.2152, 0.4863], ["O", 0.8519, 0.731, 0.0578], ["O", 0.5674, 0.2931, 0.2568], ["Ta", 0.8746, 0.1037, 0.6985], ["Ta", 0.4026, 0.675, 0.6678], ["O", 0.4028, 0.1156, 0.2816], ["Ta", 0.806, 0.146, 0.9838], ["O", 0.2666, 0.3695, 0.155], ["Y", 0.2987, 0.381, 0.5284], ["O", 0.7317, 0.8207, 0.759], ["O", 0.6977, 0.3248, 0.6363], ["O", 0.1215, 0.8701, 0.2482], ["O", 0.5088, 0.7731, 0.7718], ["O", 0.5244, 0.5636, 0.2222]]}, "run_times": ["r²SCAN and HSE06 on the channel's crystal in our DFT code (8 atoms): 8 s on 16 vCPUs (Intel Xeon).", "melt, quench and vibrations of the glass with PET-MAD, 6 runs (99 atoms): 1,159 to 2,492 s each on 4 vCPUs (AMD EPYC, Intel Xeon).", "r²SCAN relaxation of the glass in our DFT code, 6 runs (99 atoms): 208 to 518 s each on 16 vCPUs (AMD EPYC, Intel Xeon).", "levels of the glass in our DFT code, once with HSE06 and twice with dielectric-dependent PBE0, 6 runs (99 atoms): 199 to 825 s each on 16 vCPUs (AMD EPYC, Intel Xeon).", "melt and quench of the insulator on the channel with PET-MAD, 10 runs (279 atoms): 1,349 to 1,879 s each on 16 vCPUs (AMD EPYC).", "r²SCAN relaxation of the stack in our DFT code, 10 runs (375 atoms): 204 to 418 s each on 16 vCPUs (AMD EPYC, Intel Xeon)."]}